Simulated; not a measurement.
{"formula": "CoGaV3Se8", "space_group": "R3m", "property": "effective masses", "method": {"name": "r²SCAN without spin–orbit coupling or phonons, as the bare bands' conductivity masses, averaged over each edge's carriers at 300 K", "program": "The DFT code and BoltzTraP2 26.3.1", "known_error": "We have no test on magnets or on bands as narrow as its electrons', whose masses depend strongly on the functional, and whose real carriers often hop as small polarons."}, "notes": ["A carrier's mass is the harmonic mean over directions.", "The distance to the next band is the least at one k-point, among the states within 0.1 eV of the edge.", "Spin–orbit coupling splits a degenerate valence top, and can make the holes' density-of-states mass lighter.", "The moments are held in their order, which a real crystal may have lost at 300 K. Another order, even of nearly the same energy, can halve or double a heavy mass.", "Values are capped at 50 mₑ. A heavier mass is only rough, and the interpolation's noise can make it far too light.", "The remaining notes are on the crystal's structure and ground state.", "r²SCAN's large moments can open a gap in a chalcogenide or pnictide of Fe, Co or Ni that is really a metal, as FeSe is, though a real gap may also be over twice as wide.", "r²SCAN can choose the wrong magnetic order, or give one to a crystal that really has none."], "caution": "Some of these results are doubtful; see the notes after them.", "values": {"electron_mass_mₑ": 39, "electron_masses_by_direction_mₑ": {"in the ab plane": 31, "along c": "over 50"}, "electron_density_of_states_mass_mₑ": 18, "effective_density_of_conduction_states_at_300_K_per_cm3": 1.9e+21, "distance_to_the_next_conduction_band_of_its_spin_eV": 0.06, "hole_mass_mₑ": 2.1, "hole_masses_by_direction_mₑ": {"in the ab plane": 1.6, "along c": 7.8}, "hole_density_of_states_mass_mₑ": 6.6, "effective_density_of_valence_states_at_300_K_per_cm3": 4.2e+20, "distance_to_the_next_valence_band_of_its_spin_eV": 0.0}, "structure": {"cell": {"a": 7.258, "c": 17.55}, "sites": [["Co", "3a", 0, 0, 0], ["Ga", "3a", 0, 0, 0.4107], ["V", "9b", 0.1431, 0.8569, 0.8694], ["Se", "3a", 0, 0, 0.2708], ["Se", "3a", 0, 0, 0.7756], ["Se", "9b", 0.1492, 0.8508, 0.1143], ["Se", "9b", 0.1597, 0.8403, 0.6103]], "relaxed_in": "r²SCAN", "starting_structure": "a calculated one, made by putting other elements into a structure from the Materials Project or the Crystallography Open Database and relaxing it with the learned potential PET-OMat"}, "ground_state": {"method": "r²SCAN", "program": "dft", "energy_above_hull_meV_per_atom": 0, "magnetic_order": "antiferromagnetic"}, "notes_on_the_results": {"notes": ["Electrons: 30.6 mₑ in the ab plane and 86 along c, with a harmonic mean of 39.0. Their density-of-states mass, with all bands and valleys, is 18.2 mₑ. At the edge's own wavevector, the next band of its spin lies 0.10 eV higher. Among the states within 0.1 eV of the edge, that vertical distance falls to about 0.06 eV.", "Two bands of one spin meet at the valence top.", "The gap of these bands, 0.66 eV, is well under HSE06's, 1.26, but HSE06 can overstate the gaps of such compounds, so either may be the nearer.", "The magnetic cell is twice as large as the crystal's primitive cell. That folds the bands, so the next band can be the same one, brought from another wavevector."]}, "run_times": {"this_property": ["r²SCAN single point with band energies, 7 runs (26 atoms, 108 k-points, spin-polarised): from 27 s (bands at 1 k-point) to 7.1 min (bands at 320 k-points) on 16 vCPUs (AMD EPYC), summing to 24 min.", "BoltzTraP2, band interpolation and Boltzmann transport (26 atoms, 20 bands, 420 irreducible k-points): 12 s on 4 vCPUs (AMD EPYC).", "Together these used 6.3 vCPU-hours."]}}